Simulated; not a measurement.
{"formula": "C13H9ClO2", "space_group": "P-1", "property": "refractive index and optical absorption", "method": {"name": "r²SCAN+rVV10 by independent particles, moved to HSE06's gap, without excitons, local fields, phonons or spin–orbit coupling", "program": "dft", "known_error": "In our tests on three crystals of molecules or rare-gas atoms the refractive index was 6 to 9% too high, partly because their relaxed cells are denser than the measured ones."}, "notes": ["Local fields, which are strong in a molecule or a molecular ion, would lower the index most along its bonds, and can halve the birefringence, though they hardly changed a carbonate's.", "The onsets rest on HSE06's gap, which is too narrow in such crystals, and leave out excitons, which lower a real edge and so take back much of that error, or reverse it. In our two tests, that gap lay 0.3 and 0.4 eV above the measured edge of absorption.", "Coordinates of k are in the reciprocal axes of the conventional cell.", "The remaining notes are on the crystal's structure and ground state.", "In a crystal of molecules, the gap in r²SCAN+rVV10 was typically 35 to 45% narrower than by G₀W₀ in our tests."], "values": {"refractive_index_at_long_wavelengths": 1.81, "electronic_permittivity": 3.26, "refractive_index_at_589_nm": 1.86, "refractive_index_at_589_nm_by_polarisation": {"at 13° from c": 1.65, "at 9° from a": 1.89, "at 26° from b": 2.02}, "birefringence_at_long_wavelengths": 0.325, "birefringence_at_589_nm": 0.368, "abbe_number": 22, "onset_of_direct_absorption_at_1_per_μm_eV": 4.44, "onset_above_band_gap_eV": 0.05, "onset_of_direct_absorption_at_10_per_μm_eV": 4.52, "direct_absorption_at_589_nm_per_μm": 0, "efficiency_of_an_ideal_solar_cell_0.5_μm_thick_by_direct_absorption_percent": 0.0}, "structure": {"cell": {"a": 5.936, "b": 8.275, "c": 11.254, "alpha": 108.43, "beta": 103.12, "gamma": 92.93}, "sites": [["C", "2i", 0.0064, 0.4869, 0.3446], ["C", "2i", 0.0561, 0.6989, 0.6853], ["C", "2i", 0.0844, 0.2316, 0.651], ["C", "2i", 0.1569, 0.4057, 0.6831], ["C", "2i", 0.149, 0.8354, 0.4078], ["C", "2i", 0.2405, 0.0309, 0.8981], ["C", "2i", 0.2409, 0.5542, 0.402], ["C", "2i", 0.3125, 0.7279, 0.4337], ["C", "2i", 0.3384, 0.2005, 0.9649], ["C", "2i", 0.3544, 0.9295, 0.8126], ["C", "2i", 0.3529, 0.8349, 0.1416], ["C", "2i", 0.4452, 0.0059, 0.2096], ["C", "2i", 0.4581, 0.7308, 0.0526], ["H", "2i", 0.0842, 0.9773, 0.9137], ["H", "2i", 0.2099, 0.1473, 0.6719], ["H", "2i", 0.2013, 0.9715, 0.4315], ["H", "2i", 0.1951, 0.7824, 0.1567], ["H", "2i", 0.3387, 0.4581, 0.7285], ["H", "2i", 0.3638, 0.4665, 0.4186], ["H", "2i", 0.3599, 0.0897, 0.2757], ["H", "2i", 0.381, 0.5998, -0.0036], ["H", "2i", 0.4954, 0.7785, 0.4776], ["O", "2i", 0.0739, 0.2062, 0.3474], ["O", "2i", 0.2813, 0.7542, 0.756], ["Cl", "2i", 0.207, 0.3291, 0.0777]], "relaxed_in": "r²SCAN+rVV10", "starting_structure": "a measured one from the Crystallography Open Database"}, "ground_state": {"method": "r²SCAN+rVV10", "program": "dft", "energy_above_hull_meV_per_atom": 224, "magnetic_order": "none"}, "notes_on_the_results": {"notes": ["Every transition is moved up by 0.81 eV, which makes the least direct gap 4.44 eV, as in HSE06. The band gap in HSE06 is 4.40 eV, and without phonons nothing is absorbed between the two.", "The transition across r²SCAN+rVV10's least direct gap, at a point near k = (0.45, 0.33, −0.12), is weak: its Kane energy 2|p|²/m is 0.04 eV, as a mean over polarisations. The first transition at that point whose mean Kane energy is 1 eV or more lies 1.01 eV higher. But absorption is strong just above that gap, so the transition across the least direct gap doesn't describe the edge.", "The polarisations' onsets lie close together: their spread, from where one reaches 1 per μm to where all do, is 0.06 eV.", "Up to 11 eV, the mean ε₂, smoothed by 0.1 eV, has peaks of 3.1 at 5.0 eV, 5.8 at 5.8 eV and 1.4 at 7.7 eV.", "The remaining notes are on the crystal's structure and ground state.", "Its volume ends 8% smaller than in the measured structure from which it began. The calculation leaves out thermal and zero-point expansion."]}, "run_times": {"this_property": ["HSE06 single point with band energies (50 atoms, 12 k-points, bands at 6 k-points): 32 s on 16 vCPUs (Intel Xeon).", "r²SCAN+rVV10 single point with independent-particle optics (50 atoms, 36 k-points, 202 bands, k·p interpolation between the k-points): 23 s on 16 vCPUs (AMD EPYC).", "r²SCAN+rVV10 single point with independent-particle optics (50 atoms, 36 k-points, 1 k-point for the optics, 76 empty bands): 23 s on 16 vCPUs (AMD EPYC).", "Together these used 21 vCPU-minutes."]}}